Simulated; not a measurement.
{"formula": "NiCr3(PO4)4", "space_group": "Pm", "property": "magnetic ground state among collinear orders", "method": {"name": "r²SCAN+U (U = 2.4 eV on Ni and 1 eV on Cr)", "program": "dft", "known_error": "On oxides and halides with a U in our tests, it told rightly whether a magnet has a net moment or is an antiferromagnet in 158 of 184, missed measured ordered moments by 0.3 μB on average, and gave an order to 10 of 11 that really have none. Its competing phases and elements may have used any of our builds. Put on one zero, their energies agreed within 0.13 meV per atom in nine of ten, but about one magnetic run in fifty ended in another state."}, "notes": ["The moments are spins alone, and a site's is that within a sphere whose radius is about 0.4 of its atom's shortest bond.", "A label such as Cr1 counts that element's sites, in the structure's order.", "In our tests on oxides, the gap in r²SCAN with a U missed measured ones by 0.5 eV on average, and was about as often too wide as too narrow."], "caution": "Some of these results are doubtful; see the notes after them.", "values": {"magnetic_order": "antiferromagnetic", "kind_of_order_is_decided_in_this_method": true, "net_moment_μB_per_formula_unit": 0.0, "site_moments_μB": {"Ni": [1.67, -1.67], "Cr1": [2.36, -2.36], "Cr2": [1.96, -1.96], "Cr3": [2.4, -2.4], "O11": [0.1, -0.1]}, "list_of_orders": [{"order": "the ground state's order (spins opposed in none of the Cr1–Cr3 pairs at 3.68 Å, all at 3.70 Å, none of the Cr2–Cr3 pairs at 5.16 Å, all of the Cr1–Ni pairs at 5.20 Å and none at 5.24 Å)", "energy_meV_per_magnetic_atom": -4.7}, {"order": "spins opposed in all of the Cr1–Cr3 pairs at 3.68 Å, none at 3.70 Å, all of the Cr2–Cr3 pairs at 5.16 Å, none of the Cr1–Ni pairs at 5.20 Å and none at 5.24 Å", "energy_meV_per_magnetic_atom": -4.0}, {"order": "spins opposed in all of the Cr1–Cr3 pairs at 3.68 Å, none at 3.70 Å, all of the Cr2–Cr3 pairs at 5.16 Å, all of the Cr1–Ni pairs at 5.20 Å and none at 5.24 Å", "energy_meV_per_magnetic_atom": -3.0}, {"order": "parallel spins", "energy_meV_per_magnetic_atom": 0}, {"order": "Cr opposed to Ni (spins opposed in none of the Cr1–Cr3 pairs at 3.68 Å, none at 3.70 Å, none of the Cr2–Cr3 pairs at 5.16 Å, all of the Cr1–Ni pairs at 5.20 Å and all at 5.24 Å)", "energy_meV_per_magnetic_atom": 8.0}]}, "structure": {"cell": {"a": 4.692, "b": 5.639, "c": 9.756, "beta": 90.37}, "sites": [["Ni", "1a", 0.0305, 0, -0.0021], ["Cr", "1a", 0.4252, 0, 0.5012], ["Cr", "1b", 0.528, 0.5, 0.0453], ["Cr", "1b", 0.9223, 0.5, 0.5406], ["P", "1a", 0.5611, 0, 0.1843], ["P", "1a", 0.8638, 0, 0.6826], ["P", "1b", 0.0955, 0.5, 0.8627], ["P", "1b", 0.3586, 0.5, 0.359], ["O", "1a", 0.1809, 0, 0.6566], ["O", "1a", 0.2443, 0, 0.1679], ["O", "1a", 0.6506, 0, 0.3333], ["O", "1a", 0.7979, 0, 0.8318], ["O", "1b", 0.1462, 0.5, 0.7102], ["O", "1b", 0.2884, 0.5, 0.2074], ["O", "1b", 0.6769, 0.5, 0.3815], ["O", "1b", 0.7797, 0.5, 0.8922], ["O", "2c", 0.2574, 0.2942, 0.9389], ["O", "2c", 0.2071, 0.2897, 0.4364], ["O", "2c", 0.7047, 0.2154, 0.1058], ["O", "2c", 0.709, 0.2103, 0.6034]], "relaxed_in": "r²SCAN+U (U = 2.4 eV on Ni and 1 eV on Cr)", "starting_structure": "a calculated one from the Materials Project"}, "ground_state": {"method": "r²SCAN+U", "program": "dft", "energy_above_hull_meV_per_atom": 46}, "notes_on_the_results": {"notes": ["By their coarse meshes of k-points, the list's energies can be several meV off.", "Spins are parallel out to 3.68 Å, and opposed in all of the Cr1–Cr3 pairs at 3.70 Å and in all of the Cr2–Ni pairs at 3.71 Å. The spins form (1 0 −1) layers 1.9 to 2.3 Å apart, two up and two down.", "This is the lowest state found from 42 collinear starts. The list's distances and energies, per Ni or Cr atom, are from rougher runs with fewer k-points, on the structure relaxed from parallel spins. With the full k-points, and relaxed only where that promised a gain, this state lies 4.7 meV per Ni or Cr atom below parallel spins. Relaxing this order promised next to no gain, so its structure is the one to which the parallel start relaxed. The list leaves out further states, from −3.0 up. In the list, the state at +8.0 is a metal.", "The electrons with a U may settle in several states, and this is the lowest that a search found in this cell."]}}